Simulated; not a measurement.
{"formula": "Gd3NbO7", "space_group": "Cmcm", "property": "magnetic ground state among collinear orders", "method": {"name": "r²SCAN", "program": "dft", "known_error": "On compounds whose moments are Gd's in our tests, it told rightly whether a magnet has a net moment or is an antiferromagnet in 74 of 88, and gave a net moment to 14 of the 68 antiferromagnets. Its competing phases and elements may have used one too. Put on one zero, their energies agreed within 0.13 meV per atom in nine of ten, but about one magnetic run in fifty ended in another state."}, "notes": ["The moments are spins alone, and a site's is that within a sphere whose radius is about 0.4 of its atom's shortest bond.", "A label such as Gd1 counts that element's sites, in the structure's order.", "A crystal with this formula and space group has been made, but this one began from another, predicted structure, and needn't have the same arrangement of atoms.", "The gap in r²SCAN is typically 20 to 30% too narrow, by our tests."], "caution": "Some of these results are doubtful; see the notes after them.", "values": {"magnetic_order": "ferrimagnetic", "kind_of_order_is_decided_in_this_method": false, "net_moment_μB_per_formula_unit": 7.0, "magnetisation_T": 0.55, "site_moments_μB": {"Gd1": -6.88, "Gd2": 6.83}, "list_of_orders": [{"order": "the ground state's order (spins opposed in none of the Gd2–Gd2 pairs at 3.71 Å, all of the Gd1–Gd2 pairs at 3.76 Å and none of the Gd2–Gd2 pairs at 4.87 Å)", "energy_meV_per_magnetic_atom": -2.5}, {"order": "spins opposed in all of the Gd2–Gd2 pairs at 3.71 Å, half of the Gd1–Gd2 pairs at 3.76 Å and all of the Gd2–Gd2 pairs at 4.87 Å", "energy_meV_per_magnetic_atom": -2.4}, {"order": "spins opposed in half of the Gd2–Gd2 pairs at 3.71 Å, 3/4 of the Gd1–Gd2 pairs at 3.76 Å and half of the Gd2–Gd2 pairs at 4.87 Å", "energy_meV_per_magnetic_atom": -2.2}, {"order": "parallel spins", "energy_meV_per_magnetic_atom": 0}]}, "structure": {"cell": {"a": 10.696, "b": 7.357, "c": 7.545}, "sites": [["Gd", "4a", 0, 0, 0], ["Gd", "8g", 0.2278, 0.292, 0.25], ["Nb", "4b", 0, 0.5, 0], ["O", "4c", 0, 0.4233, 0.25], ["O", "8g", 0.1317, 0.0226, 0.25], ["O", "16h", 0.1281, 0.3093, 0.5361]], "relaxed_in": "r²SCAN", "starting_structure": "a calculated one from the Alexandria database"}, "ground_state": {"method": "r²SCAN", "program": "dft", "energy_above_hull_meV_per_atom": 16}, "notes_on_the_results": {"notes": ["By their coarse meshes of k-points, the list's energies can be several meV off.", "The crystal lies 16 meV per atom above another structure of this formula, one from the Materials Project in space group C222_1.", "The magnetic order is undecided, since the lowest states are too close to rank with confidence. One of them has opposed spins and no net moment, and the values are for another. Spins are parallel out to 3.71 Å, and opposed in all of the Gd1–Gd2 pairs at 3.76 Å and in none of the Gd1–Gd1 pairs at 3.77 Å.", "This is the lowest state found from 17 collinear starts. The list's distances and energies, per Gd, are from rougher runs with fewer k-points, on the structure relaxed from parallel spins. With the full k-points, and relaxed only where that promised a gain, this state lies 2.5 meV per Gd below parallel spins. Relaxing this order promised next to no gain, so its structure is the one to which the parallel start relaxed. The gap depends on the order: in r²SCAN and on the same k-points, another state, with opposed spins and no net moment, has a gap that is 0.24 eV wider. The list leaves out further states, from −2.1 up."]}}